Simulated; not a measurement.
{"formula": "CaAuGaAl", "space_group": "Amm2", "property": "plasma frequency and Fermi velocity", "method": {"name": "r²SCAN", "program": "The DFT code and BoltzTraP2 26.3.1", "known_error": "In our tests on 28 metals, its plasma frequencies missed the measured ones by 13% in the median and were mostly too high, most of all in the magnets Fe and FeSn, at 1.7 and 2.6 times the measured."}, "notes": ["BoltzTraP2 interpolated the bands from 240 irreducible k-points. The sums over the Fermi surface are at 300 K, without spin–orbit coupling. The plasma frequency is Drude's, unscreened. All electrons are taken to have one mean free path λ, which isn't calculated. Correlations that make electrons heavier are left out."], "values": {"plasma_frequency_eV": 4.35, "rms_fermi_velocity_1e5_m_per_s": 7.48, "resistivity_times_mean_free_path_1e-16_ohm_m2": 20.6, "lowest_plasma_frequency_eV": 3.38, "highest_plasma_frequency_eV": 5.37, "resistivity_times_mean_free_path_along_best_axis_1e-16_ohm_m2": 13.9, "resistivity_times_mean_free_path_along_worst_axis_1e-16_ohm_m2": 32.9}, "structure": {"cell": {"a": 6.902, "b": 4.423, "c": 10.334}, "sites": [["Ca", "2a", 0, 0, 0], ["Ca", "2b", 0.5, 0, 0.159], ["Au", "2a", 0, 0, 0.2843], ["Au", "2b", 0.5, 0, 0.8672], ["Ga", "4c", 0.306, 0, 0.4541], ["Al", "4c", 0.1942, 0, 0.7178]], "relaxed_in": "r²SCAN", "starting_structure": "a calculated one from the Open Quantum Materials Database"}, "ground_state": {"method": "r²SCAN", "program": "dft", "energy_above_hull_meV_per_atom": 53, "magnetic_order": "none"}, "notes_on_the_results": {"notes": ["The plasma frequency is 5.37 eV along b, 4.07 along c and 3.38 along a, with a root mean square of 4.35. On their own k-mesh, these sums have 0.26 states per eV and atom at the Fermi level.", "The resistivity times λ is 13.9 × 10⁻¹⁶ Ω m² along b, 23.1 along c and 32.9 along a, with a harmonic mean of 20.6."]}, "run_times": {"this_property": ["r²SCAN single point with band energies (8 atoms, 300 k-points, bands at 102 k-points): 31 s on 4 vCPUs (Intel Xeon).", "r²SCAN single point with band energies, 2 runs (8 atoms, 300 k-points): 9 s (bands at 240 k-points) and 30 s (bands at 320 k-points) on 16 vCPUs.", "BoltzTraP2, band interpolation and Boltzmann transport, 2 runs (8 atoms, 4 bands): 9 s (102 irreducible k-points) and 10 s (240 irreducible k-points) on 4 vCPUs (AMD EPYC).", "Together these used 14 vCPU-minutes."]}}